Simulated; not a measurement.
{"formula": "Rb2LiVCl6", "space_group": "C2/m", "property": "refractive index and optical absorption", "method": {"name": "r²SCAN+U+rVV10 by independent particles, moved to HSE06's gap, without excitons, local fields, phonons or spin–orbit coupling", "program": "dft", "known_error": "We have no test on magnets, and in our tests on 54 other crystals with direct gaps over 1.2 eV, it missed the refractive index measured below the gap by 3% on average."}, "notes": ["In a magnet one shift for all transitions is crude, and those within an ion's own shell, which colour many such crystals, are missing.", "The onsets share the error of HSE06's gap. In our tests on 44 magnetic insulators of 3d metals, HSE06 missed the measured gap, mostly an edge of absorption, by 0.7 eV on average, and was usually too wide.", "The remaining notes are on the crystal's structure and ground state.", "In our tests on five chlorides and bromides, the gap in r²SCAN with a U was up to 1.5 eV too narrow.", "r²SCAN+U+rVV10 can choose the wrong magnetic order, or give one to a crystal that really has none.", "With a U, an order of the d orbitals can distort a crystal far more than it really does."], "caution": "Some of these results are doubtful; see the notes after them.", "structure": {"cell": {"a": 12.007, "b": 6.915, "c": 5.943, "beta": 91.02}, "sites": [["Rb", "4i", 0.3322, 0, 0.2538], ["Li", "2a", 0, 0, 0], ["V", "2c", 0, 0, 0.5], ["Cl", "4i", 0.1615, 0, 0.7438], ["Cl", "8j", 0.0801, 0.2425, 0.2678]], "relaxed_in": "r²SCAN+U+rVV10 (U = 1 eV on V)", "starting_structure": "a calculated one from the Materials Project"}, "values": {"refractive_index_at_long_wavelengths": 1.74, "electronic_permittivity": 3.02, "refractive_index_at_589_nm": 1.77, "refractive_index_at_589_nm_by_polarisation": {"at 22° from a": 1.76, "nearly perpendicular to the ac plane": 1.77, "at 21° from c": 1.78}, "birefringence_at_long_wavelengths": 0.019, "birefringence_at_589_nm": 0.023, "abbe_number": 30, "onset_of_direct_absorption_at_1_per_μm_eV": 3.15, "onset_above_band_gap_eV": 0.06, "onset_of_direct_absorption_at_10_per_μm_eV": 4.24, "direct_absorption_at_589_nm_per_μm": 0, "efficiency_of_an_ideal_solar_cell_0.5_μm_thick_by_direct_absorption_percent": 0.5}, "ground_state": {"method": "r²SCAN+U+rVV10", "program": "dft", "energy_above_hull_meV_per_atom": 0, "magnetic_order": "antiferromagnetic"}, "notes_on_the_results": {"notes": ["Every transition is moved up by 1.46 eV, which makes the least direct gap 3.13 eV, as in HSE06. The band gap in HSE06 is 3.10 eV, and without phonons nothing is absorbed between the two.", "The transition across r²SCAN+U+rVV10's least direct gap is forbidden or nearly so: its Kane energy 2|p|²/m is under 0.01 eV. No transition at that point up to 3.0 eV higher has a mean Kane energy of 1 eV.", "Some polarisation reaches 1 per μm at 3.13 eV, but from 3.25 to 4.01 eV none does, and only at 4.11 eV do they all. The first polarisation lies at 30° from a and the last at 26° from a, 41° apart. In between, the strongest absorption falls back to 0.00 per μm, at 3.42 eV.", "Up to 10 eV, the mean ε₂, smoothed by 0.1 eV, has 5 peaks, of which the lowest in energy and the most prominent are 0.86 at 4.3 eV, 2.3 at 6.9 eV, 2.2 at 7.6 eV and 1.9 at 8.6 eV.", "Sunlight (AM1.5G) offers 1.4 mA/cm² above the band gap of 3.10 eV, of which a film 500 nm thick on a mirror, with no reflection at its front, absorbs 0.2. With only the radiative loss of a perfect absorber with that gap, a film's efficiency would be 0.5%.", "A weaker band lies below the main absorption, and the onset at 1 per μm may be either's.", "The remaining notes are on the crystal's structure and ground state.", "The crystal's relaxation began in space group P-3m1 with 10 atoms in the primitive cell, and didn't keep that symmetry."]}, "run_times": {"this_property": ["HSE06 single point with band energies (20 atoms, 18 k-points, bands at 7 k-points, spin-polarised): 1.8 min on 16 vCPUs (Intel Xeon).", "r²SCAN+U+rVV10 single point with independent-particle optics (20 atoms, 90 k-points, 176 bands, k·p interpolation between the k-points, spin-polarised): 2.7 min on 16 vCPUs (Intel Xeon).", "r²SCAN+U+rVV10 single point with independent-particle optics (20 atoms, 90 k-points, 1 k-point for the optics, 45 empty bands, spin-polarised): 3.2 min on 16 vCPUs (Intel Xeon).", "Together these used 2.0 vCPU-hours."]}}